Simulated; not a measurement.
{"material": "amorphous SiO₂/largely crystalline HfO₂ with an oxide layer of 75% Nb and 25% Ac", "family": "dipole layers between amorphous silica and largely crystalline hafnia", "design": {"dopant": "Ac", "codopant": "Nb", "share": 75}, "added_cations_1e14_per_cm2": {"Ac": 1.81, "Nb": 5.44}, "method": "Learned potentials made this structure. NEP89 quenched the two films, and PET-MAD relaxed them, and then, with every mass set to 25 u, melted the middle of the stack at 5000 K, held it at 3200 K for 4.5 ps, cooled it to 1400 K in 9 ps and then to 100 K, and relaxed it. r²SCAN at 500 eV (PAW, Γ point, dipole correction) then relaxed it for up to 12 steps, towards 0.12 eV/Å. Atoms tagged 0 stayed where the potentials put them, and those tagged 2 moved as one body. The undoped stacks' and crystalline oxides' values were calculated beforehand in the DFT code, with the same PAW files. A threshold shift is the vacuum step of a blank, which is the same stack with a layer of HfO₂, less this stack's.", "check_against_measurements": "This method missed its check: for six elements, differences between mean shifts were 0.32 V off, where 0.25 was allowed and predicting no change gives 0.44. That supports a large change's direction, and not its size. The other quantities are unchecked. No measured shift was compared for Ac. No measured shift was compared for Nb.", "limits": "There is no silicon channel, gate metal or fixed charge, and the layer was put at the interface by hand. The potentials have no explicit long-range electrostatics. PET-MAD's energies favour large dipoles more than r²SCAN's do, so it probably exaggerates differences between layers. The slab's free faces can set its gap. The melt's height is fixed by an assumed volume for each oxide, which the added thickness mostly repeats.", "note": "This is one small glass. Its step scatters from glass to glass by 0.6 to 1.2 V, depending on the layer, so only the mean of many is a prediction. A state's shares are as the DFT code divides it among the atoms, and another division would give other shares.", "zero_of_the_shifts": "The blank only adds HfO₂ to HfO₂, which should shift nothing, yet its vacuum step lies 0.26 ± 0.05 V from that of the stack with no layer, for an unknown cause. So the zero of these shifts is unsure by about that much, and those from the blank were mostly more negative than the measured ones. This layer's mean shift is negative from the blank and positive from the stack with no layer, so the calculation doesn't show which way it moves a threshold.", "threshold_shift_of_all_cells_V": {"mean": -0.181, "standard_error": 0.074, "cells": 128, "mean_from_the_stack_with_no_layer": 0.084}, "r2SCAN": {"vacuum_step_hafnia_less_silica_eV": -1.631, "slab_gap_eV": 3.236, "highest_filled_state_shares": {"Si": 0.01, "O": 0.94, "Hf": 0.04, "Nb": 0.01, "Ac": 0.0}, "lowest_empty_state_shares": {"Si": 0.01, "O": 0.31, "Hf": 0.02, "Nb": 0.65, "Ac": 0.01}, "threshold_shift_V": 0.004, "largest_force_left_eV_per_angstrom": 0.159, "dopants": {"Ac": {"effective_coordination_number": 5.35, "oxygen_bond_angstrom": 2.506, "share_of_its_oxygens_on_Si": 0.42, "share_of_its_oxygens_on_Hf": 0.42}, "Nb": {"effective_coordination_number": 4.73, "oxygen_bond_angstrom": 1.929, "share_of_its_oxygens_on_Si": 0.29, "share_of_its_oxygens_on_Hf": 0.61}}, "Si_O_Si_bridges": 42, "oxygens_on_one_Si": 12, "O_O_bonds": 0}, "structure_from_the_learned_potentials": {"cell_angstrom": [10.5, 10.5, 30.0], "elements": "Si Si O O Si O O Si O Si Si Si O O O O Si Si O O O O Si O O O O O Si O Si O O O O O Si O Si O Si O O O O O O O O O Si O Si Si Si Si O Si O O O O O Si Si O O O O O O Si O O O O O O Hf O O O O O Hf O O Hf O Hf O O Hf O O O Hf Hf O Hf Hf O O Hf O O O O Hf Hf O Hf Hf Hf O O O O Hf O O O O O O O Hf O Hf Hf O O Hf O O O O Hf Hf Hf O Hf O O Nb O O Nb O O O O O O O O O Nb Nb O O O O Nb O Nb O O Ac Ac", "tags": "10011110111001011101001010100101101010011100011111101000111000010011101011221221211222222111112112122221121222212121111222111111212221212121112211111111111111111111111111", "positions_angstrom": [[1.896, 4.737, 16.104], [10.06, 7.42, 6.434], [2.42, 7.739, 7.573], [3.611, 8.044, 9.867], [9.685, 9.002, 14.032], [0.693, 3.349, 9.768], [5.965, 5.675, 10.174], [6.4, 3.985, 6.981], [3.601, 9.172, 12.259], [0.689, 2.69, 14.196], [7.665, 2.323, 11.584], [7.18, 6.887, 6.128], [9.618, 8.591, 7.486], [4.862, 4.392, 12.558], [2.889, 2.609, 8.497], [9.657, 7.643, 11.027], [0.068, 3.556, 11.292], [7.218, 4.712, 9.735], [6.654, 5.325, 6.038], [3.082, 7.897, 17.168], [2.307, 5.9, 5.777], [6.117, 7.909, 5.398], [4.757, 5.219, 11.156], [0.992, 3.598, 6.971], [3.909, 4.249, 10.195], [8.722, 7.001, 5.568], [6.579, 4.811, 14.556], [6.251, 1.048, 8.545], [8.091, 9.01, 7.851], [1.298, 6.218, 15.864], [3.432, 8.661, 8.423], [0.689, 9.634, 10.159], [0.18, 9.34, 12.787], [0.709, 1.144, 8.418], [6.876, 3.42, 10.681], [4.889, 4.062, 7.55], [9.079, 6.164, 11.412], [2.571, 5.163, 8.251], [4.986, 8.916, 6.023], [1.67, 7.579, 11.569], [1.682, 0.211, 9.456], [9.194, 2.699, 11.376], [0.806, 8.001, 5.53], [0.138, 6.085, 7.195], [6.625, 2.439, 6.4], [5.111, 0.018, 15.368], [7.43, 0.866, 10.958], [4.629, 6.576, 14.881], [10.312, 5.117, 11.701], [8.543, 5.539, 10.01], [3.237, 7.827, 11.403], [2.778, 10.134, 8.416], [0.403, 8.575, 11.361], [1.266, 2.675, 8.306], [3.678, 4.028, 8.617], [6.469, 0.862, 6.92], [4.105, 6.556, 11.834], [3.989, 0.103, 11.509], [5.172, 10.213, 10.46], [7.447, 4.266, 8.18], [7.717, 10.283, 6.864], [4.834, 8.659, 7.629], [3.55, 8.438, 5.336], [6.607, 0.116, 9.821], [1.484, 5.181, 7.026], [7.299, 7.582, 7.614], [0.852, 2.944, 12.575], [7.605, 9.431, 9.337], [7.107, 2.18, 13.116], [5.354, 0.035, 5.995], [4.602, 0.974, 12.725], [2.321, 7.546, 5.958], [0.976, 0.202, 17.239], [3.472, 0.927, 17.385], [3.765, 4.367, 24.613], [6.21, 7.861, 24.661], [8.45, 0.889, 20.875], [6.53, 6.109, 22.849], [7.647, 0.862, 23.128], [0.254, 7.826, 17.716], [3.809, 6.106, 22.652], [4.535, 2.762, 14.807], [2.837, 9.549, 19.146], [9.064, 9.609, 22.652], [7.647, 4.36, 23.134], [9.018, 7.862, 24.609], [3.764, 0.862, 24.604], [2.398, 7.858, 23.13], [6.205, 0.857, 24.653], [8.351, 3.074, 16.51], [5.307, 0.791, 20.961], [8.366, 3.147, 18.622], [9.22, 9.502, 20.577], [10.401, 7.634, 20.49], [9.012, 0.864, 24.605], [7.639, 6.192, 19.045], [1.515, 8.008, 19.282], [10.312, 6.109, 24.238], [8.32, 9.285, 18.791], [2.398, 4.361, 23.135], [5.063, 9.607, 24.232], [6.529, 2.612, 22.846], [1.284, 9.61, 22.85], [6.56, 4.32, 18.92], [0.285, 9.972, 19.425], [6.209, 4.356, 24.664], [5.612, 9.862, 18.66], [9.057, 2.615, 22.652], [5.061, 6.108, 24.24], [2.395, 0.861, 23.133], [3.808, 2.617, 22.654], [8.976, 6.161, 20.564], [7.65, 7.859, 23.134], [4.332, 2.465, 20.604], [1.279, 6.109, 22.843], [2.255, 6.041, 19.162], [6.776, 1.823, 15.952], [9.171, 5.238, 16.449], [9.171, 2.721, 20.418], [9.016, 4.367, 24.61], [3.811, 9.607, 22.648], [1.278, 2.61, 22.843], [2.734, 0.874, 20.924], [2.733, 7.812, 21.022], [2.602, 4.406, 21.023], [10.37, 4.669, 20.219], [1.926, 0.88, 18.903], [5.219, 7.804, 20.259], [10.311, 9.609, 24.239], [3.945, 6.069, 20.477], [0.96, 7.857, 24.66], [0.954, 0.861, 24.662], [5.06, 2.61, 24.239], [5.166, 4.37, 20.596], [0.959, 4.357, 24.66], [7.896, 4.319, 20.956], [3.768, 7.86, 24.602], [4.265, 9.658, 20.576], [10.309, 2.61, 24.237], [6.687, 8.056, 18.809], [2.667, 0.691, 10.726], [5.411, 0.918, 17.448], [6.534, 9.608, 22.84], [9.058, 6.112, 22.652], [9.976, 6.826, 16.198], [9.699, 7.334, 14.327], [8.162, 9.406, 13.847], [5.73, 1.454, 14.271], [3.538, 4.855, 16.262], [9.745, 2.852, 14.987], [1.436, 1.304, 14.478], [8.886, 0.924, 17.096], [6.735, 4.233, 17.0], [5.965, 7.621, 16.955], [1.249, 4.145, 17.482], [4.879, 5.803, 18.544], [7.865, 7.932, 20.995], [4.323, 6.663, 16.884], [1.53, 4.119, 19.383], [8.582, 8.198, 16.539], [2.902, 2.761, 19.119], [7.915, 6.311, 12.491], [1.682, 3.862, 14.8], [9.702, 9.841, 17.292], [0.495, 2.32, 19.618], [4.858, 4.647, 14.42], [5.583, 2.424, 18.813], [10.443, 9.514, 15.386], [2.467, 10.123, 15.446], [7.059, 7.378, 14.377]]}, "structure_after_r2SCAN": {"cell_angstrom": [10.5, 10.5, 30.0], "elements": "Si Si O O Si O O Si O Si Si Si O O O O Si Si O O O O Si O O O O O Si O Si O O O O O Si O Si O Si O O O O O O O O O Si O Si Si Si Si O Si O O O O O Si Si O O O O O O Si O O O O O O Hf O O O O O Hf O O Hf O Hf O O Hf O O O Hf Hf O Hf Hf O O Hf O O O O Hf Hf O Hf Hf Hf O O O O Hf O O O O O O O Hf O Hf Hf O O Hf O O O O Hf Hf Hf O Hf O O Nb O O Nb O O O O O O O O O Nb Nb O O O O Nb O Nb O O Ac Ac", "tags": "10011110111001011101001010100101101010011100011111101000111000010011101011221221211222222111112112122221121222212121111222111111212221212121112211111111111111111111111111", "positions_angstrom": [[2.396, 4.752, 15.936], [10.06, 7.42, 6.434], [2.42, 7.739, 7.573], [3.684, 8.064, 9.862], [10.024, 9.106, 14.005], [0.747, 3.448, 9.683], [6.033, 5.681, 10.136], [6.4, 3.985, 6.981], [3.69, 9.152, 12.261], [1.237, 2.738, 13.976], [7.978, 2.347, 11.482], [7.18, 6.887, 6.128], [9.618, 8.591, 7.486], [5.108, 4.369, 12.482], [2.889, 2.609, 8.497], [9.746, 7.724, 11.017], [0.264, 3.623, 11.237], [7.34, 4.812, 9.695], [6.654, 5.325, 6.038], [3.602, 7.952, 17.087], [2.307, 5.9, 5.777], [6.117, 7.909, 5.398], [4.845, 5.208, 11.126], [0.992, 3.598, 6.971], [3.972, 4.241, 10.182], [8.722, 7.001, 5.568], [6.914, 4.896, 14.458], [6.251, 1.048, 8.545], [8.091, 9.01, 7.851], [1.82, 6.227, 15.617], [3.432, 8.661, 8.423], [0.761, 9.642, 10.106], [0.409, 9.459, 12.7], [0.709, 1.144, 8.418], [7.241, 3.532, 10.686], [4.889, 4.062, 7.55], [9.161, 6.236, 11.305], [2.571, 5.163, 8.251], [4.986, 8.916, 6.023], [1.746, 7.568, 11.536], [1.737, 0.249, 9.465], [9.546, 2.564, 11.406], [0.806, 8.001, 5.53], [0.138, 6.085, 7.195], [6.625, 2.439, 6.4], [5.728, -0.093, 15.217], [7.597, 0.936, 10.834], [4.952, 6.596, 14.799], [10.341, 5.144, 11.61], [8.628, 5.726, 9.854], [3.314, 7.81, 11.39], [2.778, 10.134, 8.416], [0.52, 8.612, 11.322], [1.266, 2.675, 8.306], [3.678, 4.028, 8.617], [6.469, 0.862, 6.92], [4.146, 6.514, 11.807], [4.094, 0.115, 11.548], [5.288, 10.223, 10.518], [7.447, 4.266, 8.18], [7.717, 10.283, 6.864], [4.834, 8.659, 7.629], [3.55, 8.438, 5.336], [6.676, 0.14, 9.812], [1.484, 5.181, 7.026], [7.299, 7.582, 7.614], [1.289, 3.163, 12.392], [7.629, 9.42, 9.339], [7.438, 2.228, 13.003], [5.354, 0.035, 5.995], [4.776, 0.908, 12.792], [2.321, 7.546, 5.958], [1.689, 0.314, 17.045], [4.203, 0.928, 17.208], [4.707, 4.385, 24.398], [7.152, 7.879, 24.446], [9.333, 0.897, 20.706], [7.472, 6.127, 22.634], [8.589, 0.879, 22.914], [0.895, 7.887, 17.51], [4.751, 6.124, 22.438], [5.072, 2.732, 14.822], [3.667, 9.598, 19.001], [10.006, 9.627, 22.437], [8.59, 4.378, 22.92], [9.96, 7.88, 24.395], [4.706, 0.88, 24.389], [3.34, 7.876, 22.916], [7.147, 0.875, 24.439], [9.019, 3.027, 16.336], [6.145, 0.77, 20.674], [9.151, 3.154, 18.442], [10.103, 9.489, 20.394], [11.264, 7.611, 20.205], [9.954, 0.881, 24.39], [8.438, 6.21, 18.84], [2.367, 8.028, 18.968], [11.254, 6.127, 24.023], [9.139, 9.41, 18.659], [3.341, 4.378, 22.92], [6.005, 9.625, 24.017], [7.471, 2.629, 22.632], [2.226, 9.628, 22.636], [7.363, 4.339, 18.728], [1.133, 9.978, 19.211], [7.151, 4.374, 24.449], [6.456, 9.83, 18.372], [9.999, 2.632, 22.438], [6.003, 6.126, 24.025], [3.337, 0.879, 22.918], [4.75, 2.635, 22.439], [9.808, 6.183, 20.347], [8.592, 7.877, 22.919], [5.164, 2.456, 20.371], [2.222, 6.127, 22.629], [3.124, 6.04, 18.856], [7.396, 1.767, 15.751], [9.827, 5.269, 16.315], [10.008, 2.738, 20.209], [9.958, 4.385, 24.395], [4.754, 9.625, 22.433], [2.22, 2.628, 22.628], [3.58, 0.961, 20.725], [3.616, 7.797, 20.774], [3.452, 4.454, 20.801], [11.211, 4.669, 20.064], [2.75, 0.912, 18.718], [6.113, 7.767, 19.932], [11.253, 9.626, 24.025], [4.834, 6.081, 20.242], [1.902, 7.875, 24.445], [1.896, 0.879, 24.447], [6.002, 2.628, 24.024], [6.031, 4.366, 20.414], [1.901, 4.375, 24.446], [8.758, 4.345, 20.766], [4.71, 7.878, 24.388], [5.178, 9.581, 20.318], [11.252, 2.628, 24.022], [7.607, 8.075, 18.311], [2.765, 0.68, 10.743], [6.141, 0.923, 17.26], [7.476, 9.626, 22.626], [10.0, 6.129, 22.437], [10.502, 6.882, 16.036], [9.985, 7.427, 14.217], [8.522, 9.598, 13.953], [6.196, 1.421, 14.177], [4.035, 4.83, 16.193], [10.321, 2.926, 14.776], [1.899, 1.299, 14.143], [9.567, 0.962, 16.926], [7.479, 4.185, 16.807], [6.439, 7.577, 16.718], [1.793, 4.176, 17.33], [5.638, 5.704, 18.314], [8.785, 7.934, 20.832], [4.796, 6.629, 16.808], [2.338, 4.143, 19.187], [8.986, 8.109, 16.621], [3.704, 2.816, 18.884], [7.995, 6.356, 12.37], [2.302, 3.824, 14.646], [10.467, 9.933, 17.202], [1.317, 2.334, 19.43], [5.212, 4.642, 14.345], [6.363, 2.425, 18.6], [10.956, 9.453, 15.313], [3.094, 10.193, 15.157], [7.328, 7.517, 14.288]]}, "run_times": ["melt and quench of 2 cells with the learned potential PET-MAD, 64 runs (170 atoms): 3,037 to 6,193 s each on 4 vCPUs (AMD EPYC, Intel Xeon).", "r²SCAN relaxation, 128 runs (170 atoms): 350 to 2,711 s each on 16 vCPUs (AMD EPYC, Intel Xeon).", "HSE06 single point, 4 runs (170 atoms): 1,071 to 3,193 s each on 16 vCPUs (AMD EPYC, Intel Xeon)."]}